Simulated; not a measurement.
{"formula": "HfTi", "space_group": "Cmcm", "property": "magnetic moments under pressure", "method": {"name": "r²SCAN, from cells of slightly less and more volume with the shape and atoms relaxed, at 0 K", "program": "dft", "known_error": "In our tests of r²SCAN on three strongly magnetic metals, the net moment's fall with pressure was within 12% of the measured one in two of them, but three times too small in YFe₂, and in 29 crystals whose d ln m/d ln V was 1 or more, another meta-GGA found no magnetic order in half, and typically differed by a factor of two in the rest."}, "notes": ["The values leave out spin–orbit coupling."], "caution": "The crystal's structure or ground state is in some doubt; see the notes after the results.", "values": {"log_moment_slope_with_log_volume": 9.25, "hydrostatic_bulk_modulus_GPa": 109}, "structure": {"cell": {"a": 3.024, "b": 11.157, "c": 4.709}, "sites": [["Hf", "4c", 0, 0.1749, 0.25], ["Ti", "4c", 0, 0.4379, 0.25]], "relaxed_in": "r²SCAN", "starting_structure": "a calculated one from the Alexandria database"}, "ground_state": {"method": "r²SCAN", "program": "dft", "energy_above_hull_meV_per_atom": 33, "magnetic_order": "ferromagnetic", "kind_of_order_is_decided_in_this_method": false}, "notes_on_the_results": {"notes": ["With 2% less and more volume (steps of 0.02 in ln V), and the shape and atoms relaxed, in the same magnetic order, the pressure changes by +2.24 and −2.10 GPa, which is a bulk modulus of 109 GPa. Each 1% of volume changes a by 0.30%, b by 0.35% and c by 0.36%.", "The integral of the spin density's size, which is 0.17 μB per atom, changes by −18.83% when squeezed and by +18.18% when stretched, so d ln m/d ln V is 9.25. The net moment changes by −0.028 and +0.026 μB per formula unit.", "The remaining notes are on the crystal's structure and ground state.", "Learned potentials relaxed some other structures of this formula and put them higher, and DFT didn't calculate them, so one may still be lower.", "The magnetic order is undecided, since the lowest states are too close to rank with confidence. DFT often gives a metal weak moments that the real one lacks, so this one's may not be real."]}, "run_times": {"this_property": ["r²SCAN relaxation in a fixed cell, 6 runs (4 atoms, 2,520 k-points, spin-polarised): from 22 s (1 step) to 39 s (3 steps) on 16 vCPUs (AMD EPYC), summing to 3.1 min."]}}